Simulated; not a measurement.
{"formula": "K3AgSe4", "space_group": "Immm", "property": "Bader charges", "method": {"name": "r²SCAN+rVV10, with Bader's analysis of the density", "program": "our DFT code", "known_error": "In our tests on over 100 crystals, our DFT code's and VASP's mean charges of an element differed by 0.01 e in the median, and by about 0.3 e at most, in perchlorates, where our DFT code's match a calculation with all the electrons."}, "notes": ["A Bader charge is not an oxidation state: in a salt it's usually smaller, and in an alloy it also counts how the atoms share the space.", "Our own script averages the atoms' charges, and gives any maximum of the density on a bond between two like atoms of a non-metal or metalloid to those atoms.", "Electrons between the atoms, as in an electride, count as an atom's unless the density has a maximum there."], "values": {"mean_charges_e": {"K": 0.81, "Ag": 0.27, "Se": -0.67}, "mean_basin_volumes_Å3": {"K": 22.4, "Ag": 27.3, "Se": 37.3}}, "structure": {"cell": {"a": 4.966, "b": 5.785, "c": 17.175}, "sites": [["K", "2a", 0, 0, 0], ["K", "4j", 0.5, 0, 0.3015], ["Ag", "2c", 0.5, 0.5, 0], ["Se", "8l", 0, 0.287, 0.3789]], "relaxed_in": "r²SCAN+rVV10", "starting_structure": "a calculated one from the Alexandria database"}, "ground_state": {"method": "r²SCAN+rVV10", "program": "our DFT code", "energy_above_hull_meV_per_atom": 84, "magnetic_order": "none"}, "run_times": {"this_property": ["Our DFT code, r²SCAN+rVV10 single point with Bader charges (8 atoms, 392 k-points): 12 s on 16 vCPUs (Intel Xeon)."]}}